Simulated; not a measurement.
{"formula": "HfPd", "space_group": "Pm-3m", "property": "shifts of the vibrations at Γ with pressure", "method": {"name": "harmonic modes at Γ, from force constants by perturbation theory in r²SCAN, in cells with 2% less and more volume, with the shape and atoms relaxed", "program": "The DFT code, with our own scripts for the modes and their slopes", "known_error": "In our only test on a metal, Sb, the slope was nearly twice the measured one, while in 14 insulators without moments, half of 62 measured slopes, all under 10 cm⁻¹ per GPa, were met within 0.4."}, "notes": ["A Grüneisen parameter is −d ln ν/d ln V, and a slope is that times the frequency over the bulk modulus, both at zero pressure and 0 K.", "In our tests, two codes' Grüneisen parameters differed by up to 0.15 for lines above 170 cm⁻¹, and mostly by up to 0.4 for those from 90 to 150, and none under 90 was compared. For a line near 90 cm⁻¹ that pressure softens fast, they were −5.9 and −4.4.", "In our tests on 20 non-magnetic metals in r²SCAN, 1.5 times the k-points along each axis changed the highest line's Grüneisen parameter by 3% or less in 18, and by 10 and 14% in the other two.", "The k-points can move a metal's low modes far: in our tests a denser mesh raised one by half in one metal, and made a large imaginary one real in another.", "The values leave out spin–orbit coupling."], "caution": "Some of these results are doubtful; see the notes after them.", "values": {"highest_mode_slope_cm-1_per_GPa": 2.5, "highest_mode_gruneisen_parameter": 3.2, "least_gruneisen_parameter_of_modes_from_50_cm-1": 3.2, "modes": [{"frequency_cm-1": 124, "symmetry": "T1u", "allowed_in": "infrared", "gruneisen_parameter": 3.2, "slope_cm-1_per_GPa": 2.5, "kinetic_energy_and_motion": "Pd 63%, Hf 37%"}], "bulk_modulus_GPa": 162}, "structure": {"cell": {"a": 3.309}, "sites": [["Hf", "1a", 0, 0, 0], ["Pd", "1b", 0.5, 0.5, 0.5]], "relaxed_in": "r²SCAN", "starting_structure": "a calculated one from the Open Quantum Materials Database"}, "ground_state": {"method": "r²SCAN", "program": "dft", "energy_above_hull_meV_per_atom": 87, "magnetic_order": "none"}, "notes_on_the_results": {"notes": ["If it's really a metal, free electrons largely hide the infrared lines.", "Its harmonic spectrum, by frozen waves, has a mode of 46i cm⁻¹ at M, so the crystal may distort at 0 K, and all of this is for the undistorted structure.", "The remaining notes are on the crystal's structure and ground state.", "The crystal lies 87 meV per atom above another structure of this formula, one built by analogy in space group Cmcm."]}, "run_times": {"this_property": ["r²SCAN relaxation in a fixed cell, 3 runs (2 atoms, 5,488 k-points, 1 step): 10 to 12 s each on 4 vCPUs (AMD EPYC), summing to 33 s.", "r²SCAN DFPT Γ-point phonons with their ground state, 3 runs (2 atoms, 5,488 k-points): 23 to 41 s each on 16 vCPUs, summing to 1.7 min.", "Together these used 29 vCPU-minutes."]}}